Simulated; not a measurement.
{"series": "N at the O vacancy of amorphous Al₂O₃ in a stack of amorphous Al₂O₃ on bixbyite In₂O₃(001), by its depth at interface 1, bixbyite In₂O₃(001) under amorphous Al₂O₃", "what_changes": "its depth, and with it the local bonds and strain, which differ from site to site", "about": "These values are gathered from the members' own records, and the series may have further members that aren't given here. A pair of members is compared in the methods that have both. The methods disagree on it if two put it in opposite orders, each by more than any stated margin, and it's otherwise too close to tell if one is within that margin. Signs are counted likewise. A percentage is null where the mean size is within the margin. Agreement between methods doesn't show that they're right.", "quantities": [{"quantity": "the binding energy against the free atoms or radicals, in eV, with the Fermi level at mid-gap in bixbyite In₂O₃", "methods_and_checks": ["Plane-wave PAW DFT, with waves that fade out about a cutoff of 510 eV and end at 561, the one k-point (¼, ¼, ¼) and 0.01 eV of Gaussian smearing. The meta-GGA r²SCAN and the screened hybrid HSE06 each relaxed all the atoms, at a fixed lattice. The learned potential PET-MAD proposed the forms. Each defect is in its lowest held charge, and a group such as OH is whole unless a note says otherwise. A layer's band edges are calculated apart, in the same functional on a k-mesh, and lined up by the potential at its inner atoms. They are the bulk material's, and lack a thin layer's confinement, though a monolayer's are those of the lone sheet. A crystal's have r²SCAN's shift from spin–orbit coupling, which nothing else has, and a glass's lie in the tails of its bands. Against 10 measured activation energies of H₂'s reaction with dangling bonds and of the H's loss, with zero-point terms, HSE06 was 0.35 eV off on average (16% of their size). That missed our marks, but beat predicting no change between like cases. The others' mean misses were: HISS 0.36 eV (17%), r²SCAN 0.39 eV (18%). At the Si and Ge of a channel, its barriers counted from H₂ in the gas were on average 0.33 eV too low (21%), and its energies to free an H atom 0.48 eV too high (18%). Some of the measured barriers count from H₂ dissolved in the oxide, which could move that first error by 0.1 eV (6%) either way. Those are all in Si, SiGe, SiC or SiO₂, and no other material's, passivant's or step's energy was checked. r²SCAN's anharmonic X–H stretches were on average 2.6% from 12 measured ones, some of them on free surfaces. That failed our check, as it did no better between like cases than predicting no change. Against 10 measured levels of dangling bonds at Si and SiC under SiO₂, HSE06 was 0.58 eV off on average (28% of the gap). That failed our check, as it did no better between like cases than predicting no change. On Si its +1/0 levels were on average 0.31 eV too low (28%), and its 0/−1 levels 0.13 eV too high (12%). Against 46 measured levels of main-group defects in bulk crystals, placed in the middle of such stacks' channels, HSE06 gave a value for 43, and was 0.13 eV off on average (7% of the gap). That missed our marks, but beat predicting no change between like cases. Against 24 measured levels of transition metals placed likewise, HSE06 was 0.18 eV off on average (13% of the gap). That passed our check. Against 9 measured levels in insulators, which are less surely assigned, HSE06 gave a value for 7, and was 0.54 eV off on average (8% of the insulator's calculated gap), mostly too low. That missed our marks, but beat predicting no change between like cases. Against 36 measured valence offsets at insulators, HSE06 was 0.73 eV off on average (36% of their size), mostly too low. That missed our marks, but beat predicting no change between like cases. HSE06's isotropic hyperfine couplings were a median of 22% from 9 measured ones. That missed our marks, but beat predicting no change between like cases. On amorphous Al₂O₃ on bixbyite In₂O₃(001): The disorder of so small a cell leaves a built-in field of about 0.5 V/nm in the film, in HSE06, which shifts its levels with depth."], "members": [{"member": "at a depth of 0.1 Å (O118, which was bonded to two Al and two In)", "note": "At mid-gap HSE06 has the charge +2 when bare, and +2 with the passivant. Bare: In HSE06's charge +2 and +1 the atoms that have moved or rebonded reach nearly or right across the cell, so that form may need its own periodic images. In HSE06's charge +3, +2 and +1 the passivated vacancy has moved or spread, by the test that the bare one has. Such a charge's energies and levels include that rearrangement. Bare: In HSE06's charge +2, +1 and 0 the stack has rebonded well beyond the defect, and an atom over 5 Å away has moved by over 1 Å. Its energy and levels include that rearrangement. With the passivant: In HSE06 the search found a lower electronic state for charge +3, whose energy is given without a relaxation of its own. With the passivant: In HSE06 these atoms have left their sites in the clean stack, by up to 2.0 Å: in charge +5 and +4, N231, O116 and Al127; in charge +3, +2 and +1, N231 and O190. The energies and levels of such a charge include that rearrangement. With the passivant: In HSE06's charge +5, +3, +2, +1, 0 and −1 the stack has rebonded well beyond the defect, and an atom over 5 Å away has moved by over 1 Å. Its energy and levels include that rearrangement. ", "HSE06": 2.55, "HISS": 2.48, "r²SCAN": 2.55}, {"member": "at a depth of 1.2 Å (O193, which was bonded to two Al and one In)", "note": "At mid-gap HSE06 has the charge +2 when bare, and +5 with the passivant. With the passivant: In HSE06 these atoms have left their sites in the clean stack, by up to 2.7 Å: in charge +5 and +4, O178; in charge +3, +2 and +1, O190. The energies and levels of such a charge include that rearrangement. With the passivant: In HSE06's charge +5 and +4 the stack has rebonded well beyond the defect, and an atom over 5 Å away has moved by over 1 Å. Its energy and levels include that rearrangement. ", "r²SCAN": 1.93}, {"member": "at a depth of 1.9 Å (O203, which was bonded to three Al)", "note": "At mid-gap HSE06 has the charge +2 when bare, and +2 with the passivant. In HSE06's charge +5 the passivant has left the vacancy's neighbours, and bonds only to O205 and O206. That charge's energies and levels are those of the open vacancy with the passivant beside it. In HSE06's charge +4 the passivant has left the vacancy's neighbours, and bonds only to O205 and O206. That charge's energies and levels are those of the open vacancy with the passivant beside it. Bare: In HSE06 these atoms have left their sites in the clean stack, by up to 2.2 Å: in charge +2, Al164. The energies and levels of such a charge include that rearrangement. "}, {"member": "at a depth of 5.2 Å (O181, which was bonded to three Al)", "note": "At mid-gap HSE06 has the charge +2 when bare, and +4 with the passivant. In HSE06's charge +5 the passivant has left the vacancy's neighbours, and bonds only to O184 and O120. The vacancy has itself moved or spread, so that charge's energies and levels include a rearrangement, which the bare defect's may lack. In HSE06's charge +4 the passivant has left the vacancy's neighbours, and bonds only to O184. The vacancy has itself moved or spread, so that charge's energies and levels include a rearrangement, which the bare defect's may lack. In HSE06's charge +3, +2 and +1 the passivated vacancy has moved or spread, by the test that the bare one has. Such a charge's energies and levels include that rearrangement. Bare: In HSE06's charge +1 every held start rebonded, so that the defect left the site at which it was made, or spread into the glass. A level to a charge that stayed includes that rearrangement, which needn't be undone when the carrier returns. Bare: In r²SCAN charge +2 lies 2.47 eV lower, by its relaxation alone, once the defect has moved to a site nearby, which isn't counted here. With the passivant: In HSE06 these atoms have left their sites in the clean stack, by up to 4.3 Å: in charge +5 and +4, Al136, Al164 and O229; in charge +3 and +2, N231, Al136, Al164, O184 and O229; in charge +1, N231, Al136, Al164 and O229. The energies and levels of such a charge include that rearrangement. With the passivant: In charge +5 and −1 the atoms ended in different forms in HSE06 and r²SCAN, so part of their difference is one of structure. With the passivant: In HSE06's charge +5, +4, +3, +2 and +1 the stack has rebonded well beyond the defect, and an atom over 5 Å away has moved by over 1 Å. Its energy and levels include that rearrangement. ", "HSE06": 6.24, "HISS": 6.4, "r²SCAN": 6.0}]}, {"quantity": "the energy that passivation takes up, in eV, with atoms exchanged with their elements and the Fermi level at mid-gap in bixbyite In₂O₃", "methods_and_checks": ["Plane-wave PAW DFT, with waves that fade out about a cutoff of 510 eV and end at 561, the one k-point (¼, ¼, ¼) and 0.01 eV of Gaussian smearing. The meta-GGA r²SCAN and the screened hybrid HSE06 each relaxed all the atoms, at a fixed lattice. The learned potential PET-MAD proposed the forms. Each defect is in its lowest held charge, and a group such as OH is whole unless a note says otherwise. A layer's band edges are calculated apart, in the same functional on a k-mesh, and lined up by the potential at its inner atoms. They are the bulk material's, and lack a thin layer's confinement, though a monolayer's are those of the lone sheet. A crystal's have r²SCAN's shift from spin–orbit coupling, which nothing else has, and a glass's lie in the tails of its bands. Against 10 measured activation energies of H₂'s reaction with dangling bonds and of the H's loss, with zero-point terms, HSE06 was 0.35 eV off on average (16% of their size). That missed our marks, but beat predicting no change between like cases. The others' mean misses were: HISS 0.36 eV (17%), r²SCAN 0.39 eV (18%). At the Si and Ge of a channel, its barriers counted from H₂ in the gas were on average 0.33 eV too low (21%), and its energies to free an H atom 0.48 eV too high (18%). Some of the measured barriers count from H₂ dissolved in the oxide, which could move that first error by 0.1 eV (6%) either way. Those are all in Si, SiGe, SiC or SiO₂, and no other material's, passivant's or step's energy was checked. r²SCAN's anharmonic X–H stretches were on average 2.6% from 12 measured ones, some of them on free surfaces. That failed our check, as it did no better between like cases than predicting no change. Against 10 measured levels of dangling bonds at Si and SiC under SiO₂, HSE06 was 0.58 eV off on average (28% of the gap). That failed our check, as it did no better between like cases than predicting no change. On Si its +1/0 levels were on average 0.31 eV too low (28%), and its 0/−1 levels 0.13 eV too high (12%). Against 46 measured levels of main-group defects in bulk crystals, placed in the middle of such stacks' channels, HSE06 gave a value for 43, and was 0.13 eV off on average (7% of the gap). That missed our marks, but beat predicting no change between like cases. Against 24 measured levels of transition metals placed likewise, HSE06 was 0.18 eV off on average (13% of the gap). That passed our check. Against 9 measured levels in insulators, which are less surely assigned, HSE06 gave a value for 7, and was 0.54 eV off on average (8% of the insulator's calculated gap), mostly too low. That missed our marks, but beat predicting no change between like cases. Against 36 measured valence offsets at insulators, HSE06 was 0.73 eV off on average (36% of their size), mostly too low. That missed our marks, but beat predicting no change between like cases. HSE06's isotropic hyperfine couplings were a median of 22% from 9 measured ones. That missed our marks, but beat predicting no change between like cases. On amorphous Al₂O₃ on bixbyite In₂O₃(001): The disorder of so small a cell leaves a built-in field of about 0.5 V/nm in the film, in HSE06, which shifts its levels with depth."], "members": [{"member": "at a depth of 0.1 Å (O118, which was bonded to two Al and two In)", "note": "At mid-gap HSE06 has the charge +2 when bare, and +2 with the passivant. Bare: In HSE06's charge +2 and +1 the atoms that have moved or rebonded reach nearly or right across the cell, so that form may need its own periodic images. In HSE06's charge +3, +2 and +1 the passivated vacancy has moved or spread, by the test that the bare one has. Such a charge's energies and levels include that rearrangement. Bare: In HSE06's charge +2, +1 and 0 the stack has rebonded well beyond the defect, and an atom over 5 Å away has moved by over 1 Å. Its energy and levels include that rearrangement. With the passivant: In HSE06 the search found a lower electronic state for charge +3, whose energy is given without a relaxation of its own. With the passivant: In HSE06 these atoms have left their sites in the clean stack, by up to 2.0 Å: in charge +5 and +4, N231, O116 and Al127; in charge +3, +2 and +1, N231 and O190. The energies and levels of such a charge include that rearrangement. With the passivant: In HSE06's charge +5, +3, +2, +1, 0 and −1 the stack has rebonded well beyond the defect, and an atom over 5 Å away has moved by over 1 Å. Its energy and levels include that rearrangement. ", "HSE06": 2.35, "HISS": 2.21}, {"member": "at a depth of 1.2 Å (O193, which was bonded to two Al and one In)", "note": "At mid-gap HSE06 has the charge +2 when bare, and +5 with the passivant. With the passivant: In HSE06 these atoms have left their sites in the clean stack, by up to 2.7 Å: in charge +5 and +4, O178; in charge +3, +2 and +1, O190. The energies and levels of such a charge include that rearrangement. With the passivant: In HSE06's charge +5 and +4 the stack has rebonded well beyond the defect, and an atom over 5 Å away has moved by over 1 Å. Its energy and levels include that rearrangement. ", "r²SCAN": 2.86}, {"member": "at a depth of 1.9 Å (O203, which was bonded to three Al)", "note": "At mid-gap HSE06 has the charge +2 when bare, and +2 with the passivant. In HSE06's charge +5 the passivant has left the vacancy's neighbours, and bonds only to O205 and O206. That charge's energies and levels are those of the open vacancy with the passivant beside it. In HSE06's charge +4 the passivant has left the vacancy's neighbours, and bonds only to O205 and O206. That charge's energies and levels are those of the open vacancy with the passivant beside it. Bare: In HSE06 these atoms have left their sites in the clean stack, by up to 2.2 Å: in charge +2, Al164. The energies and levels of such a charge include that rearrangement. ", "HSE06": 3.96, "HISS": 3.96, "r²SCAN": 3.86}, {"member": "at a depth of 5.2 Å (O181, which was bonded to three Al)", "note": "At mid-gap HSE06 has the charge +2 when bare, and +4 with the passivant. In HSE06's charge +5 the passivant has left the vacancy's neighbours, and bonds only to O184 and O120. The vacancy has itself moved or spread, so that charge's energies and levels include a rearrangement, which the bare defect's may lack. In HSE06's charge +4 the passivant has left the vacancy's neighbours, and bonds only to O184. The vacancy has itself moved or spread, so that charge's energies and levels include a rearrangement, which the bare defect's may lack. In HSE06's charge +3, +2 and +1 the passivated vacancy has moved or spread, by the test that the bare one has. Such a charge's energies and levels include that rearrangement. Bare: In HSE06's charge +1 every held start rebonded, so that the defect left the site at which it was made, or spread into the glass. A level to a charge that stayed includes that rearrangement, which needn't be undone when the carrier returns. Bare: In r²SCAN charge +2 lies 2.47 eV lower, by its relaxation alone, once the defect has moved to a site nearby, which isn't counted here. With the passivant: In HSE06 these atoms have left their sites in the clean stack, by up to 4.3 Å: in charge +5 and +4, Al136, Al164 and O229; in charge +3 and +2, N231, Al136, Al164, O184 and O229; in charge +1, N231, Al136, Al164 and O229. The energies and levels of such a charge include that rearrangement. With the passivant: In charge +5 and −1 the atoms ended in different forms in HSE06 and r²SCAN, so part of their difference is one of structure. With the passivant: In HSE06's charge +5, +4, +3, +2 and +1 the stack has rebonded well beyond the defect, and an atom over 5 Å away has moved by over 1 Å. Its energy and levels include that rearrangement. ", "r²SCAN": -1.21}]}, {"quantity": "the level +5/+4 with the passivant, in eV over the valence edge of bixbyite In₂O₃"}, {"quantity": "the level +4/+3 with the passivant, in eV over the valence edge of bixbyite In₂O₃"}, {"quantity": "the level +3/+2 with the passivant, in eV over the valence edge of bixbyite In₂O₃"}, {"quantity": "the level +2/+1 with the passivant, in eV over the valence edge of bixbyite In₂O₃"}, {"quantity": "the level +2/−1 with the passivant, in eV over the valence edge of bixbyite In₂O₃"}, {"quantity": "the level +1/0 with the passivant, in eV over the valence edge of bixbyite In₂O₃"}, {"quantity": "the level 0/−1 with the passivant, in eV over the valence edge of bixbyite In₂O₃"}, {"quantity": "the level +4/+2 with the passivant, in eV over the valence edge of bixbyite In₂O₃"}]}